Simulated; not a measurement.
{"material": "amorphous C₅₆H₄₄ at 1.587 g/cm³", "nominal_atomic_percent": {"C": 56.0, "H": 44.0}, "how_its_cells_were_made": "Learned potentials (NEPs) cooled 6 melts of about 146 atoms (starting temperature 4000 K) at 8.8 to 35 K/ps, at the stated density. Of several coolings of each, the amorphous one of lowest energy was annealed by the learned potential PET-MAD. The amorphous ones were 6 from NEP89. VASP, in r²SCAN+rVV10 without spin, then relaxed each glass's atoms at 0 K. Springs hindered gas molecules from forming while it was hot. The density is an input. So fast a quench leaves far more dangling bonds than a real film has, and the composition may really crystallise or unmix.", "remarks": ["Some of these results are doubtful; see the notes after them."], "cell": "Number 4 of 6. One cell's values scatter about the glass's.", "atoms_in_the_cell": {"C": 82, "H": 64}, "structure": {"method": "A learned potential's quench, last relaxed in r²SCAN+rVV10 by our DFT code.", "cubic_cell_side_angstrom": 10.317, "positions_angstrom": {"C": [[7.01, 10.24, 6.61], [2.61, 4.82, 0.42], [3.82, 2.9, 5.24], [8.85, 4.92, 0.57], [5.79, 4.18, 0.07], [6.96, 4.9, 6.94], [9.72, 5.27, 1.74], [2.09, 8.32, 5.18], [4.61, 9.13, 1.97], [8.05, 3.9, 6.61], [3.24, 7.98, 5.91], [2.24, 1.34, 0.42], [9.34, 2.16, 7.95], [7.84, 10.09, 3.81], [6.4, 5.74, 5.84], [7.21, 0.98, 4.34], [1.28, 6.94, 1.88], [7.02, 5.75, 4.64], [8.06, 9.76, 2.43], [5.22, 6.95, 7.6], [0.81, 5.96, 7.72], [5.68, 5.33, 0.75], [4.35, 8.25, 9.49], [5.08, 2.96, 0.56], [8.17, 8.08, 6.9], [4.29, 7.87, 8.14], [8.7, 3.66, 10.26], [4.69, 5.62, 1.76], [8.38, 9.22, 4.79], [3.62, 9.34, 9.97], [0.93, 4.44, 3.55], [8.64, 6.1, 10.2], [2.63, 9.56, 7.74], [0.44, 6.22, 0.92], [1.13, 2.12, 4.06], [1.91, 7.79, 3.92], [9.43, 8.42, 4.44], [2.97, 7.03, 3.4], [9.47, 2.98, 2.93], [3.36, 5.65, 1.4], [10.15, 4.2, 2.72], [7.32, 0.1, 1.35], [6.7, 0.55, 9.27], [0.85, 7.75, 2.93], [2.97, 0.6, 1.36], [3.71, 9.81, 1.0], [1.13, 5.28, 6.6], [5.91, 4.16, 7.81], [2.57, 6.51, 2.15], [6.56, 4.02, 9.15], [1.31, 5.42, 10.18], [4.12, 6.69, 4.04], [9.72, 7.1, 0.17], [4.63, 9.77, 3.34], [9.94, 1.5, 6.77], [5.29, 6.63, 6.26], [8.0, 2.75, 2.6], [8.46, 3.21, 7.86], [8.41, 9.08, 9.96], [9.05, 8.82, 2.09], [3.63, 1.71, 6.2], [10.21, 1.93, 3.48], [2.81, 10.05, 9.03], [9.87, 8.32, 3.12], [2.59, 3.75, 5.28], [6.32, 10.12, 7.96], [2.37, 4.61, 6.31], [9.52, 2.53, 0.04], [6.71, 0.89, 5.71], [5.1, 5.9, 3.19], [7.5, 10.17, 0.04], [7.22, 2.22, 3.77], [2.21, 0.95, 9.43], [3.36, 8.48, 7.26], [6.53, 6.43, 3.41], [4.26, 7.11, 5.38], [7.87, 3.66, 9.09], [1.56, 3.44, 4.28], [1.68, 6.23, 8.9], [7.88, 9.17, 6.16], [9.42, 8.55, 0.66], [9.69, 1.72, 9.25]], "H": [[8.74, 7.26, 6.49], [7.19, 1.48, 9.02], [8.93, 4.41, 6.2], [3.18, 4.74, 7.02], [5.81, 2.21, 0.85], [0.71, 4.58, 9.84], [1.32, 5.43, 3.66], [1.34, 8.94, 5.66], [3.23, 4.46, 9.91], [1.72, 1.56, 8.68], [4.96, 4.67, 7.89], [4.7, 3.49, 5.53], [4.97, 0.49, 3.28], [5.61, 9.1, 1.54], [10.06, 2.28, 0.94], [5.04, 7.73, 10.14], [4.32, 8.09, 2.03], [5.75, 0.83, 9.73], [5.94, 6.56, 8.3], [6.27, 9.06, 8.18], [3.65, 9.76, 3.8], [6.53, 7.52, 3.5], [0.36, 5.19, 5.85], [7.54, 3.7, 2.3], [2.36, 3.93, 1.01], [2.71, 5.98, 8.64], [7.88, 5.1, 4.52], [7.16, 6.17, 2.57], [8.12, 6.12, 9.25], [5.28, 0.09, 7.78], [6.09, 1.72, 6.03], [6.68, 2.98, 4.32], [9.78, 0.94, 3.49], [7.74, 3.19, 5.84], [1.95, 10.09, 7.09], [0.06, 9.08, 0.51], [4.45, 2.5, 10.11], [9.96, 7.86, 5.19], [5.11, 4.88, 3.61], [7.93, 2.1, 1.74], [0.61, 1.94, 6.56], [4.47, 3.19, 1.43], [4.2, 0.83, 5.9], [3.99, 2.54, 4.23], [10.24, 0.8, 9.36], [7.77, 7.94, 7.89], [5.71, 3.17, 7.38], [10.08, 0.43, 6.94], [1.66, 1.27, 4.46], [10.1, 6.33, 7.79], [2.59, 1.43, 6.22], [3.0, 0.95, 2.38], [7.72, 8.24, 9.73], [6.53, 0.76, 1.67], [3.9, 1.98, 7.22], [1.71, 7.3, 9.13], [9.17, 6.02, 2.33], [5.31, 9.25, 4.01], [7.44, 5.62, 7.62], [6.38, 6.14, 0.51], [10.12, 7.34, 9.5], [8.91, 9.29, 9.01], [1.73, 2.23, 0.74], [9.35, 1.64, 5.87]]}}, "density": {"method": "It's an input.", "g_per_cm3": 1.59}, "pressure": {"method": "The static pressure at that density, in r²SCAN+rVV10 by our DFT code.", "known_error": "It was within 1.5 GPa of VASP's in 19 films. It depends on the quench, and isn't a prediction of a deposited film's stress.", "gpa": 3.4}, "thermal_conductivity": {"method": "Calculated by the harmonic theory of Allen and Feldman, in r²SCAN+rVV10 without spin, by our plane-wave PAW DFT code. That relaxed the cell's atoms again at its volume, to 0.003 eV/Å, and found its force constants by perturbation theory, at 500 eV and the k-point (¼, ¼, ¼). They were interpolated to 4×4×4 wavevectors. The long-ranged forces of the Born charges are left out in this cell, where the filled and empty levels at that k-point, which may be a defect's, lie within 0.5 eV, and the levels there are smeared by 0.05 eV. A mode's diffusivity sums its couplings to the others by the heat flux, and we gave that sum's delta function a Gaussian's standard deviation of 2.4 meV, which is four spacings of the lower half of the modes. The modes have Bose–Einstein statistics, and the structure is frozen at every temperature. Anharmonicity, the long free paths of sound waves, any electrons' heat and a film's interfaces are left out.", "known_error": "It failed its check, and can read far too low. For 17 films of silicon nitride, silicon and carbon at room temperature, it gave a median 0.7 of the measured value, and 0.4 to 1.0 for eight in ten. It told them apart no better than one constant does. Hydrogenated silicon came out at a third of the measured value, and a bulk diamond-like carbon at under a tenth. Three carbon films read 0.8 to 1.5 at room temperature, and 0.4 to 0.9 at 100 K.", "cautions": ["Some of these results are doubtful; see the notes after them."], "at_300_k_w_per_m_k": 0.691, "along_x_y_and_z_at_300_k_w_per_m_k": [0.585, 0.494, 0.993], "by_temperature_w_per_m_k": {"100 K": 0.305, "150 K": 0.436, "200 K": 0.539, "250 K": 0.622, "300 K": 0.691, "400 K": 0.795, "500 K": 0.869, "600 K": 0.921}, "notes_on_the_results": {"cautions": ["In this cell, halving or doubling the Gaussian changes the value at 300 K by 10%."]}}, "notes_on_the_results": {"remarks": ["The cells together hold free molecules, which a real film might lose: 1 C3H6, 1 CH4."]}, "run_times": ["r²SCAN+rVV10 relaxation, perturbation theory and Allen–Feldman sums in our DFT code (146 atoms): 753 s on 16 vCPUs (AMD EPYC)."]}